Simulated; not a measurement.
{"material": "amorphous Ge₁₆As₁₁Se₇₃", "nominal_atomic_percent": {"As": 11.0, "Ge": 16.0, "Se": 73.0}, "how_its_cells_were_made": "A learned potential (a NEP) cooled 6 melts of about 100 atoms (starting temperature 1200 K) at 0.7 K/ps, under 0.3 GPa, and another, PET-MAD, annealed them. VASP, in r²SCAN+rVV10 without spin, then relaxed each glass's atoms and volume at 0 K. The melts were cooled under a load, which was chosen to bring six trial glasses near their measured densities. So fast a quench leaves more disorder than a real glass has, and the composition may really crystallise or unmix.", "cell": "Number 3 of 6. One cell's values scatter about the glass's.", "atoms_in_the_cell": {"As": 10, "Ge": 16, "Se": 72}, "structure": {"method": "A learned potential's quench, last relaxed in r²SCAN+rVV10 by our DFT code.", "cubic_cell_side_angstrom": 14.435, "positions_angstrom": {"As": [[4.51, 8.56, 5.93], [14.18, 7.14, 14.07], [13.19, 14.06, 6.28], [6.12, 13.87, 12.36], [7.23, 12.33, 2.11], [1.1, 4.43, 7.72], [2.61, 12.98, 3.01], [12.39, 14.27, 14.32], [7.04, 3.8, 6.37], [12.47, 3.14, 12.79]], "Ge": [[11.27, 5.59, 9.89], [4.68, 12.6, 9.42], [9.58, 6.27, 6.67], [6.12, 0.88, 3.27], [0.86, 1.7, 14.32], [4.98, 1.03, 6.8], [13.23, 11.3, 8.17], [14.11, 3.85, 4.91], [6.81, 10.23, 11.03], [13.93, 8.29, 9.96], [9.47, 3.59, 11.48], [6.24, 4.39, 1.62], [10.26, 11.39, 0.29], [5.69, 7.21, 2.63], [3.73, 3.42, 13.57], [3.37, 9.88, 2.98]], "Se": [[2.71, 8.09, 4.38], [12.18, 12.01, 13.49], [9.0, 10.56, 10.15], [2.43, 5.21, 12.73], [11.56, 6.72, 7.87], [10.63, 10.58, 2.51], [7.67, 2.17, 10.99], [7.81, 10.09, 6.59], [9.42, 4.05, 5.9], [5.45, 0.45, 1.04], [7.48, 2.81, 2.92], [4.14, 13.27, 7.21], [1.83, 2.16, 7.98], [10.24, 3.17, 13.69], [13.4, 3.39, 7.15], [13.46, 3.07, 0.55], [2.5, 8.72, 8.38], [4.14, 1.29, 4.55], [12.2, 1.46, 3.41], [9.33, 5.95, 11.2], [7.63, 6.32, 1.59], [12.01, 13.32, 8.28], [3.55, 7.01, 13.77], [6.05, 3.76, 13.78], [3.9, 6.97, 7.66], [7.61, 6.85, 7.93], [9.2, 9.57, 13.57], [13.37, 10.42, 5.9], [11.36, 1.04, 5.6], [0.32, 8.05, 7.71], [1.21, 13.48, 9.92], [1.58, 11.02, 1.95], [11.16, 8.56, 12.83], [9.99, 7.66, 4.78], [8.94, 13.33, 0.72], [0.75, 7.06, 1.88], [3.79, 13.17, 0.92], [12.34, 10.05, 9.98], [12.6, 0.81, 12.11], [0.15, 9.42, 13.32], [5.27, 10.29, 9.2], [2.65, 2.59, 1.11], [7.31, 1.44, 6.93], [6.6, 13.81, 10.01], [13.29, 6.24, 11.0], [7.13, 4.65, 8.63], [4.23, 11.65, 4.27], [12.39, 12.3, 4.84], [8.25, 0.56, 12.77], [1.66, 4.98, 5.41], [5.01, 9.13, 1.41], [2.97, 12.55, 11.12], [11.16, 3.21, 9.8], [6.59, 7.97, 11.72], [0.3, 13.89, 0.43], [4.24, 5.31, 2.53], [1.07, 11.95, 8.1], [1.23, 1.79, 11.94], [0.06, 1.78, 3.79], [8.52, 11.66, 8.14], [6.39, 7.47, 4.86], [11.88, 7.35, 0.32], [7.61, 13.69, 4.11], [6.21, 11.52, 12.96], [3.59, 1.71, 11.97], [4.21, 8.2, 11.87], [1.33, 8.94, 11.35], [12.51, 5.01, 3.56], [4.13, 2.58, 8.34], [13.45, 7.16, 3.45], [10.11, 9.65, 5.97], [8.33, 10.25, 2.69]]}}, "density": {"method": "The volume that VASP's r²SCAN+rVV10 gave after the learned potential's quench.", "known_error": "It was about 4% under the measured density in 32 chalcogenide glasses and films.", "g_per_cm3": 4.19}, "thermal_conductivity": {"method": "Calculated by the harmonic theory of Allen and Feldman, in r²SCAN+rVV10 without spin, by our plane-wave PAW DFT code. That relaxed the cell's atoms again at its volume, to 0.003 eV/Å, and found its force constants by perturbation theory, at 300 eV and Γ. They were interpolated to 4×4×4 wavevectors, with the long-ranged forces of the Born charges. A mode's diffusivity sums its couplings to the others by the heat flux, and we gave that sum's delta function a Gaussian's standard deviation of 0.39 meV, which is four spacings of the lower half of the modes. The modes have Bose–Einstein statistics, and the structure is frozen at every temperature. Anharmonicity, the long free paths of sound waves, any electrons' heat and a film's interfaces are left out.", "known_error": "It usually reads low, and it failed its check on changes. For about 35 chalcogenide glasses and films at room temperature, it gave a median of about 0.75 of the measured value, and 0.6 to 1.15 for eight in ten. Most bulk selenides read about 0.7, as did Ge₂Sb₂Te₅, the best-measured film, while one laboratory's films and two Te-rich glasses mostly read high. It followed the changes among bulk Ge–Ga–Se glasses, but among like tellurides it did worse than assuming none. Other temperatures are unchecked, and many such glasses soften or crystallise below 600 K.", "at_300_k_w_per_m_k": 0.143, "along_x_y_and_z_at_300_k_w_per_m_k": [0.131, 0.175, 0.124], "by_temperature_w_per_m_k": {"100 K": 0.129, "150 K": 0.137, "200 K": 0.14, "250 K": 0.142, "300 K": 0.143, "400 K": 0.144, "500 K": 0.145, "600 K": 0.145}}, "dielectric_response": {"method": "Perturbation theory in r²SCAN+rVV10 by our DFT code, on one shifted k-point, with the ions' part from the harmonic modes at Γ. One soft mode can dominate that part in a cell.", "known_error": "These weren't checked against measurements, and defect levels in a quenched cell's gap can inflate them. In 99 chalcogenide cells the electronic constant was a median 6% above that of a method in VASP, and the static one 9%.", "electronic_dielectric_constant": 6.56, "static_dielectric_constant": 8.47, "mean_born_charges_e": {"As": 1.58, "Ge": 2.42, "Se": -0.76}}, "run_times": ["r²SCAN+rVV10 relaxation, perturbation theory with a field and Allen–Feldman sums in our DFT code (98 atoms): 1,009 s on 16 vCPUs (AMD EPYC)."]}